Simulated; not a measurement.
{"material": "Immm CsS(011) on P4/nmm SrHBr(001)", "family": "junctions of semiconductors and insulators", "design": {"substrate": "SrHBr", "film": "CsS", "fit": 1}, "method": "One abrupt interface between two stoichiometric slabs in vacuum, at 0 K, with the film strained to the substrate. Indices are on the axes of each space group's standard setting. Each crystal was relaxed beforehand in r²SCAN+rVV10 in VASP. The learned potential PET-MAD ranked its faces and endings, and with D3 chose the arrangement, and but for magnetic metals and some other magnets set the film's thinning and inner displacements and each slab's far face, which DFT holds as they are. r²SCAN+rVV10 in our DFT code (PAW, 480 eV, dipole correction) relaxed up to 6 Å on each side of the interface, and the same atoms of each slab alone, for up to three pairs of endings. The values are those of the pair with the highest work of separation less the cost of its two cuts, which is the potential's less what the bare slabs gain in DFT. Band edges are those of the unstrained bulk crystals in HSE06, plus any spin–orbit shift from r²SCAN in VASP, lined up by the atoms' potentials in each slab's middle, and followed to the interface along any field there.", "check_against_measurements": {"summary": "The valence offsets were compared with published measurements on 103 pairs, whatever face was measured, and the conduction offsets on 40, many of them derived from measured gaps. They were 0.91 and 0.93 eV off (root mean square). Half of the valence offsets were within 0.38 eV, but 19 missed by over 1 eV, and the worst by 3.9 eV. Sorted afterwards, those with a face that is said to be made neutral by a partly filled plane, or with a warning of a field, did no better than predicting no change, and those with a gap of over 6 eV were about 1.2 eV off. The work and the dipole are unchecked. About a fifth of the library was added after this comparison: most of its magnets, ordered alloys and semimetals, every crystal of over 24 atoms, and those with Pr, Nd or a noble gas.", "properties": {"valence offset": {"bar": "missed, with a mean error in a change of 0.92 eV, against a bar of 0.35 and 1.76 for predicting no change", "least_change_taken_as_resolved": "0.95 eV"}, "conduction offset": {"bar": "missed, with a mean error in a change of 0.70 eV, against a bar of 0.35 and 1.42 for predicting no change", "least_change_taken_as_resolved": "0.95 eV"}}}, "known_limit": "Our DFT code often warns that a k-mesh, which is shifted off Γ, lacks the crystal's symmetry. For 107 bulk crystals with that warning, the HSE06 gaps were within 0.1 eV of VASP's. Its effect on the slabs is untested.", "warnings": ["Nothing tests how far the two crystals would react in time, or whether this interface could be grown. Other faces, endings or oxygen contents can give very different values."], "caution": "Some of these results are doubtful; see the notes after them.", "substrate": {"formula": "SrHBr", "space_group": "P4/nmm", "lattice_lengths_A": [4.213, 4.213, 7.243], "face": "(001)", "cells_in_the_ending": 1, "outer_planes_before_relaxing": "Br, Sr at 1.2 Å, H₂ at 2.5 Å", "on_the_relaxed_bare_face": "each element's outermost atom lies at a depth of 0.0 Å for Br, 1.3 Å for Sr and 2.6 Å for H", "hse06_gap_eV": 4.78, "r2scan_rvv10_gap_without_spin_orbit_coupling_eV": 4.16, "spin_orbit_coupling_included": true, "bare_ionisation_energy_eV": 6.96, "bare_electron_affinity_eV": 2.18}, "film": {"formula": "CsS", "space_group": "Immm", "lattice_lengths_A": [5.132, 7.331, 8.886], "face": "(011)", "cells_in_the_ending": 1, "outer_planes_before_relaxing": "Cs, S at 0.5 Å, S at 2.1 Å, Cs at 2.7 Å", "on_the_relaxed_bare_face": "each element's outermost atom lies at a depth of 0.0 Å for Cs and 0.6 Å for S", "note": "The lattice lengths are the unstrained crystal's, and the bare levels the strained film's.", "hse06_gap_eV": 2.7, "r2scan_rvv10_gap_without_spin_orbit_coupling_eV": 1.91, "spin_orbit_coupling_included": true, "bare_ionisation_energy_eV": 3.23, "bare_electron_affinity_eV": 0.53}, "fit": "5 cells of CsS(011) on 8 of SrHBr(001), with [31-1] along [120], in 142.0 Å² and 224 atoms; the film is strained by +0.0% and −3.9% in the plane and +1.8% along its normal", "values": {"valence_offset_eV": 3.65, "conduction_offset_eV": 1.58, "work_of_separation_J_per_m2": 0.15, "shortest_distance_across_A": 3.72, "interface_dipole_eV": -0.08, "alignment": "staggered (type II), with the lower conduction edge in SrHBr and the higher valence edge in CsS"}, "standard_errors": {}, "definitions": {"valence_offset_eV": "The film's valence edge less the substrate's.", "conduction_offset_eV": "The film's conduction edge less the substrate's.", "work_of_separation_J_per_m2": "The energy to part the interface into two relaxed slabs, with the film still strained.", "shortest_distance_across_A": "The shortest distance between an atom of the substrate and one of the film.", "interface_dipole_eV": "How far joining raises the film's levels against the substrate's, from where a common vacuum level puts them."}, "search": ["the learned potential PET-MAD, with D3's dispersion, relaxed 32 placings, and has a work of separation of 0.17 J/m² for this one", "SrHBr ends, before relaxing and in one cell of its face, in Br, Sr at 1.2 Å, H₂ at 2.5 Å", "CsS ends, before relaxing and in one cell of its face, in Cs, S at 0.5 Å, S at 2.1 Å, Cs at 2.7 Å"], "other_endings": [], "bonding": "shortest distance across 3.72 Å (Cs–Br, the film's atom first); contacts within 1.17 times their covalent radii and 0.7 Å of both atoms' shortest: Cs–Br 4.9 per nm² at 3.72–4.05 Å", "structure": {"cell_A": [[4.213, 8.426, 0.0], [-12.64, 8.426, 0.0], [0.0, 0.0, 57.6]], "symbols": "Br Sr H H Sr Br Br Sr H H Sr Br Br Sr H H Sr Br Br Sr H H Sr Br Br Sr H H Sr Br Br Sr H H Sr Br Br Sr H H Sr Br Br Sr H H Sr Br Br Sr H H Sr Br Br Sr H H Sr Br Br Sr H H Sr Br Br Sr H H Sr Br Br Sr H H Sr Br Br Sr H H Sr Br Br Sr H H Sr Br Br Sr H H Sr Br Br Sr H H Sr Br Br Sr H H Sr Br Br Sr H H Sr Br Br Sr H H Sr Br Br Sr H H Sr Br Br Sr H H Sr Br Br Sr H H Sr Br Br Sr H H Sr Br Cs S S Cs Cs S S Cs Cs S S Cs Cs S S Cs Cs S S Cs Cs S S Cs Cs S S Cs Cs S S Cs Cs S S Cs Cs S S Cs Cs S S Cs Cs S S Cs Cs S S Cs Cs S S Cs Cs S S Cs Cs S S Cs Cs S S Cs Cs S S Cs Cs S S Cs Cs S S Cs", "substrate_atoms": 144, "positions_from_the_learned_potential_A": [[-6.32, 8.43, 7.16], [-8.43, 10.53, 8.44], [-8.42, 8.43, 9.77], [-6.32, 10.53, 9.77], [-6.33, 8.43, 11.12], [-8.43, 10.53, 12.3], [-6.32, 8.43, 14.5], [-8.43, 10.53, 15.66], [-8.43, 8.43, 17.02], [-6.32, 10.53, 17.02], [-6.32, 8.43, 18.38], [-8.43, 10.53, 19.54], [-6.32, 8.43, 21.74], [-8.42, 10.54, 22.87], [-8.42, 8.43, 24.25], [-6.32, 10.53, 24.24], [-6.32, 8.43, 25.56], [-8.41, 10.54, 26.87], [-6.32, 12.64, 7.16], [-8.43, 14.75, 8.44], [-8.42, 12.64, 9.77], [-6.32, 14.75, 9.77], [-6.33, 12.64, 11.12], [-8.43, 14.75, 12.3], [-6.32, 12.64, 14.5], [-8.43, 14.75, 15.66], [-8.43, 12.64, 17.02], [-6.32, 14.75, 17.02], [-6.32, 12.64, 18.38], [-8.43, 14.75, 19.54], [-6.32, 12.64, 21.74], [-8.43, 14.75, 22.88], [-8.43, 12.65, 24.26], [-6.31, 14.76, 24.25], [-6.3, 12.64, 25.54], [-8.41, 14.75, 26.86], [-2.11, 4.22, 7.16], [-4.21, 6.32, 8.44], [-4.21, 4.22, 9.77], [-2.11, 6.32, 9.77], [-2.11, 4.22, 11.12], [-4.21, 6.32, 12.3], [-2.11, 4.21, 14.5], [-4.21, 6.32, 15.66], [-4.21, 4.21, 17.02], [-2.11, 6.32, 17.02], [-2.11, 4.21, 18.38], [-4.21, 6.32, 19.54], [-2.11, 4.21, 21.74], [-4.22, 6.32, 22.87], [-4.21, 4.2, 24.26], [-2.11, 6.31, 24.26], [-2.12, 4.22, 25.58], [-4.24, 6.3, 26.9], [-2.11, 8.43, 7.16], [-4.21, 10.53, 8.44], [-4.21, 8.43, 9.77], [-2.11, 10.53, 9.77], [-2.11, 8.43, 11.12], [-4.21, 10.53, 12.3], [-2.11, 8.43, 14.5], [-4.21, 10.53, 15.66], [-4.21, 8.43, 17.02], [-2.11, 10.53, 17.02], [-2.11, 8.43, 18.38], [-4.21, 10.53, 19.54], [-2.11, 8.43, 21.74], [-4.22, 10.53, 22.86], [-4.22, 8.42, 24.25], [-2.11, 10.52, 24.25], [-2.13, 8.42, 25.56], [-4.23, 10.52, 26.9], [-6.32, 4.22, 7.16], [-8.43, 6.32, 8.44], [-4.21, 12.64, 9.77], [-6.32, 6.32, 9.77], [-2.11, 12.64, 11.12], [-8.43, 6.32, 12.3], [-6.32, 4.21, 14.5], [-8.43, 6.32, 15.66], [-4.21, 12.64, 17.02], [-6.32, 6.32, 17.02], [-6.32, 4.21, 18.38], [-8.43, 6.32, 19.54], [-6.32, 4.21, 21.74], [-8.42, 6.32, 22.87], [-4.21, 12.64, 24.24], [-6.32, 6.32, 24.25], [-2.12, 12.63, 25.55], [-8.41, 6.3, 26.9], [-10.53, 8.43, 7.16], [0.0, 2.11, 8.44], [-12.64, 8.43, 9.77], [-10.54, 10.53, 9.77], [-10.54, 8.43, 11.12], [0.0, 2.11, 12.3], [-10.53, 8.43, 14.5], [0.0, 2.11, 15.66], [0.0, 0.0, 17.02], [-10.53, 10.53, 17.02], [-10.53, 8.43, 18.38], [0.0, 2.11, 19.54], [-10.53, 8.43, 21.74], [-0.0, 2.11, 22.88], [-0.0, 0.01, 24.27], [-10.54, 10.55, 24.26], [-10.51, 8.43, 25.55], [0.01, 2.1, 26.94], [2.11, 4.22, 7.16], [0.0, 6.32, 8.44], [0.0, 4.22, 9.77], [2.1, 6.32, 9.77], [2.1, 4.22, 11.12], [0.0, 6.32, 12.3], [2.11, 4.21, 14.5], [0.0, 6.32, 15.66], [0.0, 4.21, 17.02], [2.11, 6.32, 17.02], [2.11, 4.21, 18.38], [0.0, 6.32, 19.54], [2.11, 4.21, 21.74], [0.0, 6.32, 22.88], [-0.0, 4.21, 24.28], [2.1, 6.33, 24.27], [-10.53, 12.64, 25.57], [-0.02, 6.31, 26.95], [2.11, 8.43, 7.16], [0.0, 10.53, 8.44], [0.0, 8.43, 9.77], [-2.11, 2.11, 9.77], [2.1, 8.43, 11.12], [-0.0, 10.53, 12.3], [2.11, 8.43, 14.5], [-0.0, 10.53, 15.66], [0.0, 8.43, 17.02], [-2.11, 2.11, 17.02], [2.11, 8.43, 18.38], [-0.0, 10.53, 19.54], [2.11, 8.43, 21.74], [0.0, 10.53, 22.88], [0.0, 8.42, 24.28], [-2.11, 2.11, 24.28], [2.1, 8.43, 25.6], [-0.03, 10.52, 26.92], [-0.96, 4.12, 50.44], [-11.01, 10.37, 49.83], [0.25, 1.71, 48.24], [1.17, 9.65, 47.63], [0.49, 1.76, 44.69], [1.42, 9.73, 44.06], [0.86, 4.38, 42.52], [-2.42, 3.92, 41.88], [1.11, 4.44, 38.94], [-2.18, 3.99, 38.31], [-3.57, 3.7, 36.76], [-0.96, 1.55, 36.13], [-3.34, 3.75, 33.17], [-0.75, 1.57, 32.65], [2.1, 9.77, 31.06], [-0.37, 4.22, 30.37], [-6.85, 5.8, 50.44], [-4.27, 3.63, 49.83], [-1.43, 11.82, 48.24], [-4.73, 11.34, 47.63], [-1.2, 11.87, 44.69], [-4.48, 11.41, 44.06], [-5.04, 6.06, 42.52], [-8.32, 5.6, 41.88], [-4.79, 6.13, 38.94], [-8.07, 5.67, 38.31], [-5.26, 13.81, 36.76], [-2.65, 11.66, 36.13], [-5.02, 13.84, 33.15], [-2.42, 11.69, 32.61], [-3.76, 11.46, 31.0], [-6.28, 5.93, 30.34], [-8.54, 15.92, 50.44], [-5.96, 13.75, 49.83], [-7.33, 13.51, 48.24], [2.01, 4.6, 47.63], [-7.1, 13.55, 44.69], [2.26, 4.67, 44.06], [-10.93, 7.75, 42.52], [2.63, 7.29, 41.88], [-10.69, 7.82, 38.94], [2.88, 7.36, 38.31], [1.48, 7.07, 36.76], [-8.54, 13.35, 36.13], [1.73, 7.09, 33.16], [-8.32, 13.35, 32.6], [-9.68, 13.12, 31.0], [-7.98, 16.03, 30.38], [-1.8, 9.18, 50.44], [0.78, 7.0, 49.83], [-0.59, 6.77, 48.24], [-3.89, 6.28, 47.63], [-0.35, 6.81, 44.69], [-3.64, 6.36, 44.06], [0.02, 9.44, 42.52], [-3.26, 8.97, 41.88], [0.27, 9.5, 38.94], [-3.02, 9.04, 38.31], [-4.42, 8.75, 36.76], [-1.8, 6.6, 36.13], [-4.18, 8.81, 33.14], [-1.58, 6.63, 32.63], [-2.93, 6.4, 31.02], [-1.19, 9.28, 30.38], [-7.7, 10.86, 50.44], [-5.12, 8.69, 49.83], [-6.49, 8.45, 48.24], [-9.79, 7.97, 47.63], [-6.25, 8.5, 44.69], [-9.54, 8.04, 44.06], [-5.88, 11.12, 42.52], [-9.16, 10.66, 41.88], [-5.63, 11.19, 38.94], [-8.92, 10.73, 38.31], [-10.31, 10.44, 36.76], [-7.7, 8.29, 36.13], [-10.08, 10.48, 33.16], [-7.48, 8.3, 32.62], [-8.86, 8.08, 31.04], [-7.09, 10.92, 30.39]], "relaxed_positions_A": [[-6.32, 8.43, 7.16], [-8.43, 10.53, 8.44], [-8.42, 8.43, 9.77], [-6.32, 10.53, 9.77], [-6.33, 8.43, 11.12], [-8.43, 10.53, 12.3], [-6.32, 8.43, 14.5], [-8.43, 10.53, 15.66], [-8.43, 8.43, 17.02], [-6.32, 10.53, 17.02], [-6.32, 8.43, 18.38], [-8.43, 10.53, 19.54], [-6.32, 8.43, 21.74], [-8.43, 10.54, 22.9], [-8.43, 8.43, 24.25], [-6.32, 10.53, 24.25], [-6.32, 8.42, 25.58], [-8.41, 10.53, 26.84], [-6.32, 12.64, 7.16], [-8.43, 14.75, 8.44], [-8.42, 12.64, 9.77], [-6.32, 14.75, 9.77], [-6.33, 12.64, 11.12], [-8.43, 14.75, 12.3], [-6.32, 12.64, 14.5], [-8.43, 14.75, 15.66], [-8.43, 12.64, 17.02], [-6.32, 14.75, 17.02], [-6.32, 12.64, 18.38], [-8.43, 14.75, 19.54], [-6.32, 12.64, 21.74], [-8.43, 14.75, 22.91], [-8.43, 12.65, 24.27], [-6.31, 14.75, 24.26], [-6.3, 12.64, 25.58], [-8.39, 14.75, 26.84], [-2.11, 4.22, 7.16], [-4.21, 6.32, 8.44], [-4.21, 4.22, 9.77], [-2.11, 6.32, 9.77], [-2.11, 4.22, 11.12], [-4.21, 6.32, 12.3], [-2.11, 4.21, 14.5], [-4.21, 6.32, 15.66], [-4.21, 4.21, 17.02], [-2.11, 6.32, 17.02], [-2.11, 4.21, 18.38], [-4.21, 6.32, 19.54], [-2.11, 4.21, 21.74], [-4.21, 6.31, 22.9], [-4.21, 4.2, 24.27], [-2.11, 6.31, 24.28], [-2.12, 4.22, 25.63], [-4.25, 6.31, 26.87], [-2.11, 8.43, 7.16], [-4.21, 10.53, 8.44], [-4.21, 8.43, 9.77], [-2.11, 10.53, 9.77], [-2.11, 8.43, 11.12], [-4.21, 10.53, 12.3], [-2.11, 8.43, 14.5], [-4.21, 10.53, 15.66], [-4.21, 8.43, 17.02], [-2.11, 10.53, 17.02], [-2.11, 8.43, 18.38], [-4.21, 10.53, 19.54], [-2.11, 8.43, 21.74], [-4.21, 10.53, 22.89], [-4.21, 8.42, 24.25], [-2.11, 10.52, 24.27], [-2.13, 8.42, 25.61], [-4.24, 10.51, 26.87], [-6.32, 4.22, 7.16], [-8.43, 6.32, 8.44], [-4.21, 12.64, 9.77], [-6.32, 6.32, 9.77], [-2.11, 12.64, 11.12], [-8.43, 6.32, 12.3], [-6.32, 4.21, 14.5], [-8.43, 6.32, 15.66], [-4.21, 12.64, 17.02], [-6.32, 6.32, 17.02], [-6.32, 4.21, 18.38], [-8.43, 6.32, 19.54], [-6.32, 4.21, 21.74], [-8.43, 6.32, 22.89], [-4.21, 12.63, 24.25], [-6.32, 6.31, 24.25], [-2.13, 12.63, 25.6], [-8.42, 6.31, 26.87], [-10.53, 8.43, 7.16], [0.0, 2.11, 8.44], [-12.64, 8.43, 9.77], [-10.54, 10.53, 9.77], [-10.54, 8.43, 11.12], [0.0, 2.11, 12.3], [-10.53, 8.43, 14.5], [0.0, 2.11, 15.66], [0.0, 0.0, 17.02], [-10.53, 10.53, 17.02], [-10.53, 8.43, 18.38], [0.0, 2.11, 19.54], [-10.53, 8.43, 21.74], [-0.0, 2.11, 22.91], [-0.0, 0.01, 24.28], [-10.53, 10.54, 24.27], [-10.51, 8.43, 25.6], [0.02, 2.11, 26.92], [2.11, 4.22, 7.16], [0.0, 6.32, 8.44], [0.0, 4.22, 9.77], [2.1, 6.32, 9.77], [2.1, 4.22, 11.12], [0.0, 6.32, 12.3], [2.11, 4.21, 14.5], [0.0, 6.32, 15.66], [0.0, 4.21, 17.02], [2.11, 6.32, 17.02], [2.11, 4.21, 18.38], [0.0, 6.32, 19.54], [2.11, 4.21, 21.74], [0.0, 6.32, 22.91], [-0.0, 4.22, 24.29], [2.1, 6.33, 24.29], [-10.52, 12.64, 25.64], [-0.01, 6.32, 26.93], [2.11, 8.43, 7.16], [0.0, 10.53, 8.44], [0.0, 8.43, 9.77], [-2.11, 2.11, 9.77], [2.1, 8.43, 11.12], [0.0, 10.53, 12.3], [2.11, 8.43, 14.5], [0.0, 10.53, 15.66], [0.0, 8.43, 17.02], [-2.11, 2.11, 17.02], [2.11, 8.43, 18.38], [0.0, 10.53, 19.54], [2.11, 8.43, 21.74], [0.0, 10.53, 22.91], [-0.0, 8.42, 24.29], [-2.11, 2.11, 24.3], [2.11, 8.43, 25.66], [-0.03, 10.53, 26.88], [-0.91, 4.13, 50.31], [-10.97, 10.39, 49.7], [0.3, 1.72, 48.12], [1.21, 9.67, 47.51], [0.53, 1.77, 44.57], [1.46, 9.74, 43.94], [0.91, 4.39, 42.39], [-2.38, 3.93, 41.76], [1.15, 4.46, 38.81], [-2.13, 4.0, 38.18], [-3.53, 3.71, 36.63], [-0.92, 1.56, 36.0], [-3.33, 3.74, 33.08], [-0.74, 1.56, 32.44], [2.08, 9.76, 30.87], [-0.37, 4.22, 30.28], [-6.81, 5.82, 50.31], [-4.23, 3.65, 49.7], [-1.39, 11.84, 48.12], [-4.69, 11.35, 47.51], [-1.15, 11.88, 44.57], [-4.44, 11.42, 43.94], [-4.99, 6.08, 42.39], [-8.28, 5.61, 41.76], [-4.75, 6.14, 38.81], [-8.03, 5.68, 38.18], [-5.21, 13.82, 36.63], [-2.6, 11.67, 36.0], [-5.02, 13.84, 33.09], [-2.41, 11.7, 32.46], [-3.77, 11.46, 30.87], [-6.27, 5.93, 30.28], [-8.5, 15.93, 50.31], [-5.91, 13.76, 49.7], [-7.29, 13.52, 48.12], [2.05, 4.61, 47.51], [-7.05, 13.57, 44.57], [2.31, 4.68, 43.94], [-10.89, 7.76, 42.39], [2.68, 7.3, 41.76], [-10.64, 7.83, 38.81], [2.92, 7.37, 38.18], [1.53, 7.08, 36.63], [-8.5, 13.36, 36.0], [1.72, 7.09, 33.07], [-8.32, 13.35, 32.44], [-9.71, 13.12, 30.87], [-7.95, 16.02, 30.31], [-1.75, 9.19, 50.31], [0.83, 7.02, 49.7], [-0.55, 6.78, 48.12], [-3.85, 6.3, 47.51], [-0.31, 6.82, 44.57], [-3.59, 6.37, 43.94], [0.06, 9.45, 42.39], [-3.22, 8.98, 41.76], [0.31, 9.51, 38.81], [-2.97, 9.06, 38.18], [-4.37, 8.76, 36.63], [-1.76, 6.62, 36.0], [-4.17, 8.8, 33.08], [-1.58, 6.62, 32.46], [-2.95, 6.4, 30.87], [-1.22, 9.28, 30.29], [-7.65, 10.87, 50.31], [-5.07, 8.7, 49.7], [-6.45, 8.47, 48.12], [-9.74, 7.98, 47.51], [-6.21, 8.51, 44.57], [-9.49, 8.05, 43.94], [-5.83, 11.13, 42.39], [-9.12, 10.67, 41.76], [-5.59, 11.2, 38.81], [-8.87, 10.74, 38.18], [-10.27, 10.45, 36.63], [-7.66, 8.3, 36.0], [-10.09, 10.48, 33.08], [-7.47, 8.31, 32.47], [-8.86, 8.08, 30.9], [-7.09, 10.95, 30.31]], "largest_force_eV_per_A": 0.061}, "notes_on_the_results": {"warnings": ["The calculated cell of CsS differs in shape from its measured one by over 5%, so the fit and the strains may not be the real crystal's."]}, "run_times": ["structure search with the learned potential PET-MAD and D3 (224 atoms): 355 s on 16 vCPUs (AMD EPYC).", "r²SCAN+rVV10 potentials and edges of a bulk crystal in our DFT code, 2 runs (4 to 6 atoms): 4 to 5 s each on 16 vCPUs (AMD EPYC).", "HSE06 band edges of a bulk crystal in our DFT code, 2 runs (4 to 6 atoms): 7 s each on 16 vCPUs (AMD EPYC).", "r²SCAN+rVV10 relaxation of a slab in our DFT code, 3 runs (80 to 224 atoms): 66 to 551 s each on 16 vCPUs (AMD EPYC, Intel Xeon).", "r²SCAN+rVV10 single point of a slab in our DFT code, 3 runs (80 to 224 atoms): 57 to 487 s each on 16 vCPUs (AMD EPYC, Intel Xeon)."]}